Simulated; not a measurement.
{"formula": "MnSc2S4", "space_group": "C2/m", "property": "band gap", "method": {"name": "HSE06, without phonons or spin–orbit coupling", "program": "dft", "known_error": "In our tests on eight chalcogenides of divalent manganese, HSE06 missed the measured gap by 0.3 eV on average, and was about 1 eV too narrow in the one oxide."}, "notes": ["Whether the gap is direct is judged in the zone of the magnetic cell, which is twice as large as the crystal's primitive cell and folds its bands.", "The remaining notes are on the crystal's structure and ground state.", "A non-collinear magnetic order, of which none was calculated, may be lower.", "r²SCAN can choose the wrong magnetic order, or give one to a crystal that really has none."], "values": {"band_gap_eV": 2.15, "gap_type": "direct", "least_direct_gap_eV": 2.15}, "structure": {"cell": {"a": 13.565, "b": 3.679, "c": 6.418, "beta": 117.73}, "sites": [["Mn", "2a", 0, 0, 0], ["Sc", "4i", 0.2681, 0, 0.2779], ["S", "4i", 0.1241, 0, 0.4402], ["S", "4i", 0.3662, 0, 0.0175]], "relaxed_in": "r²SCAN", "starting_structure": "a calculated one from the Alexandria database"}, "ground_state": {"method": "r²SCAN", "program": "dft", "energy_above_hull_meV_per_atom": 35, "band_gap_eV": 1.31, "magnetic_order": "antiferromagnetic"}, "notes_on_the_results": {"notes": ["The remaining notes are on the crystal's structure and ground state.", "The crystal lies 35 meV per atom above another structure of this formula, a measured one (COD 1532031) in space group Fd-3m."]}, "run_times": {"this_property": ["HSE06 single point with band energies (14 atoms, 30 k-points, bands at 8 k-points, spin-polarised): 30 s on 16 vCPUs (AMD EPYC)."]}}